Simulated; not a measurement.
{"formula": "UIrSi", "space_group": "Pnma", "property": "electric field gradients and quadrupole couplings", "method": {"name": "r²SCAN", "program": "dft", "known_error": "These runs use the DFT code's usual PAW data, as the ground state did."}, "notes": ["The gradients are for atoms at rest. Vzz is the tensor's principal value of largest size. A coupling is the size of eQVzz/h, for the isotope's tabulated quadrupole moment Q (Stone, IAEA, INDC(NDS)-0833, 2021).", "Spin–orbit coupling is left out, which can move the gradients at and beside U and Ir. In our tests it moved some heavy elements' by next to nothing, and Bi's in Bi₂Se₃ by over half.", "The gradients are those of the magnetic state, whose order, uneven filling of the orbitals or slight distortion can give a site a gradient or an asymmetry that the structure's symmetry forbids. Where it makes a site's atoms differ, the largest is given. An NQR line leaves out the hyperfine field of that order, which would split it.", "The remaining notes are on the crystal's structure and ground state.", "A partly filled 5f shell has several states in r²SCAN, and a calculation can end in one that is up to 0.1 eV per atom above the lowest, with another gap and another ranking of the magnetic orders. In our tests, r²SCAN's volumes for metals with moments on uranium ran from 4% too small to 7% too large.", "DFT can miss strong correlation in the 5f bands of uranium, so the real states at the Fermi level may be quite different.", "r²SCAN can give a metal moments that are too large, or that the real one lacks, and can choose the wrong order."], "caution": "Some of these results are doubtful; see the notes after them.", "values": {"sites": {"U": {"Vzz_1e21_V_per_m2": null}, "Ir": {"Vzz_1e21_V_per_m2": 22.4, "asymmetry": 0.32, "Vzz_axis": "at 87° to its shortest bond (to Si)", "isotope": "191Ir", "quadrupole_coupling_size_MHz": 441, "highest_NQR_line_MHz": 224}, "Si": {"Vzz_1e21_V_per_m2": 2.55, "asymmetry": 0.09}}}, "structure": {"cell": {"a": 6.976, "b": 4.261, "c": 7.402}, "sites": [["U", "4c", 0.0114, 0.25, 0.2056], ["Ir", "4c", 0.2837, 0.25, 0.911], ["Si", "4c", 0.1797, 0.25, 0.5844]], "relaxed_in": "r²SCAN", "starting_structure": "a calculated one from the Materials Project"}, "ground_state": {"method": "r²SCAN", "program": "dft", "energy_above_hull_meV_per_atom": 8, "magnetic_order": "antiferromagnetic"}, "notes_on_the_results": {"notes": ["In 10²¹ V/m², Vzz comes out as +9.8 (asymmetry 0.32) at U. That isn't given as a value, since the f shell may be partly filled, and this calculation can't be relied on for which of its orbitals are filled.", "By Löwdin's projections in the DFT code, Ir's d orbitals hold 7.87 electrons, and dxy + dx²−y² − (dxz + dyz)/2 − dz² is +0.01, with z along the axis of Vzz. These counts move charge from anions to cations, so they compare only between sites with like neighbours, and to about 0.03 electron. A positive imbalance makes Vzz more positive, but uneven p orbitals, which aren't counted, often outweigh it.", "The gradient at Ir is less sure than the known error says.", "At Si, a coarser mesh of k-points may change the gradient by up to a quarter, or by 0.04 × 10²¹ V/m² where it is small.", "The remaining notes are on the crystal's structure and ground state.", "The crystal lies 8 meV per atom above another structure of this formula, one from our own calculations in space group Imm2.", "The ground state's moments on uranium are the spins alone, without the orbital moments that spin–orbit coupling brings. The real moments on uranium, and their order, may be quite different, and in many such metals they vanish."]}, "run_times": {"this_property": ["r²SCAN single point with electric field gradients (24 atoms, 432 k-points, spin-polarised): 12 min on 16 vCPUs (Intel Xeon).", "r²SCAN single point with electric field gradients on a coarser k-mesh as a check (24 atoms, 200 k-points, spin-polarised): 4.1 min on 16 vCPUs (Intel Xeon).", "r²SCAN single point (24 atoms, 192 k-points, spin-polarised): 2.6 min on 16 vCPUs (AMD EPYC).", "Together these used 4.9 vCPU-hours."]}}